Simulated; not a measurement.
{"series": "Wet etching by HF, with 3 further water molecules: Si–OH, with OH or OSiH₃ on the centre", "what_changes": "the number of OSiH₃ groups on the centre", "about": "These values are gathered from the members' own records, and the series may have further members that aren't given here. A pair of members is compared in the methods that have both. The methods disagree on it if two put it in opposite orders, each by more than any stated margin, and it's otherwise too close to tell if one is within that margin. Signs are counted likewise. A percentage is null where the mean size is within the margin. Agreement between methods doesn't show that they're right.", "quantities": [{"quantity": "the free-energy barrier at 25 °C, in kJ/mol, as the largest rise from the separate reactants, their complex or an intermediate", "methods_and_checks": ["Each cluster is a free molecule, whose name gives the bond that breaks after a dash, or as atoms 1 and 2 of its SMILES, and one step's rate isn't a film's etch rate. The functionals' values are def2-TZVPD single points by PySCF 2.15.1, in SMD water unless another continuum is named, on B3LYP-D4's structures, which a learned potential proposed, and with B3LYP-D4's vibrations. Any CCSD(T) is Psi4 1.11's DLPNO, with MP2's correction to the basis limit and ωB97M-V's solvation. The separate reactants are the cluster alone, and the etchant with its waters, each at 1 mol/L but for water, which is pure. Every method's barrier is along the path whose top is the lowest found by ωB97M-V, though it may start from a minimum beside that path, and every method's highest free energy is on that same path, which needn't be the lowest by the other methods. These calculations missed their check against measurements. ωB97M-V's barriers are 13 kJ/mol (17%) off on average for molecules in water, and order 49 of 53 clearly different pairs rightly, but its differences are about as far off as the measured ones are large. Against films' etch rates it's 27 kJ/mol (30%) off for Si, Ge and their compounds, and 44 (54%) too low for metals' oxides. It orders only 24 of 35 clear pairs of films rightly, and wrongly makes nitride faster than silica in dilute HF, and Ge slower than Si in H₂O₂."], "members": [{"member": "Si(OH)₃–OH", "note": "Associative.", "ωB97M-V": 64.0, "PBE0-D3(BJ)": 66.2, "r²SCAN-D4": 57.3, "LC-ωPBE-D3(BJ)": 68.7, "CCSD(T)": 72.3, "ωB97M-V in C-PCM": 70.6}, {"member": "Si(OSiH₃)(OH)₂–OH", "note": "Associative.", "ωB97M-V": 54.9, "PBE0-D3(BJ)": 56.0, "r²SCAN-D4": 47.3, "LC-ωPBE-D3(BJ)": 56.9, "CCSD(T)": 65.7, "ωB97M-V in C-PCM": 68.0}, {"member": "Si(OSiH₃)₂(OH)–OH", "note": "Associative.", "ωB97M-V": 55.4, "PBE0-D3(BJ)": 57.4, "r²SCAN-D4": 48.5, "LC-ωPBE-D3(BJ)": 57.1, "CCSD(T)": 68.2, "ωB97M-V in C-PCM": 64.3}, {"member": "Si(OSiH₃)₃–OH", "note": "Associative.", "ωB97M-V": 59.2, "PBE0-D3(BJ)": 63.7, "LC-ωPBE-D3(BJ)": 62.8, "CCSD(T)": 73.2, "ωB97M-V in C-PCM": 67.4}]}, {"quantity": "the path's highest free energy above the separate reactants at 25 °C, in kJ/mol", "methods_and_checks": ["Each cluster is a free molecule, whose name gives the bond that breaks after a dash, or as atoms 1 and 2 of its SMILES, and one step's rate isn't a film's etch rate. The functionals' values are def2-TZVPD single points by PySCF 2.15.1, in SMD water unless another continuum is named, on B3LYP-D4's structures, which a learned potential proposed, and with B3LYP-D4's vibrations. Any CCSD(T) is Psi4 1.11's DLPNO, with MP2's correction to the basis limit and ωB97M-V's solvation. The separate reactants are the cluster alone, and the etchant with its waters, each at 1 mol/L but for water, which is pure. Every method's barrier is along the path whose top is the lowest found by ωB97M-V, though it may start from a minimum beside that path, and every method's highest free energy is on that same path, which needn't be the lowest by the other methods. These calculations missed their check against measurements. ωB97M-V's barriers are 13 kJ/mol (17%) off on average for molecules in water, and order 49 of 53 clearly different pairs rightly, but its differences are about as far off as the measured ones are large. Against films' etch rates it's 27 kJ/mol (30%) off for Si, Ge and their compounds, and 44 (54%) too low for metals' oxides. It orders only 24 of 35 clear pairs of films rightly, and wrongly makes nitride faster than silica in dilute HF, and Ge slower than Si in H₂O₂."], "members": [{"member": "Si(OH)₃–OH", "ωB97M-V": 64.0, "PBE0-D3(BJ)": 66.2, "r²SCAN-D4": 57.3, "LC-ωPBE-D3(BJ)": 68.7, "CCSD(T)": 72.3, "ωB97M-V in C-PCM": 70.6}, {"member": "Si(OSiH₃)(OH)₂–OH", "ωB97M-V": 54.9, "PBE0-D3(BJ)": 56.0, "r²SCAN-D4": 47.3, "LC-ωPBE-D3(BJ)": 56.9, "CCSD(T)": 65.7, "ωB97M-V in C-PCM": 68.0}, {"member": "Si(OSiH₃)₂(OH)–OH", "ωB97M-V": 55.4, "PBE0-D3(BJ)": 57.4, "r²SCAN-D4": 48.5, "LC-ωPBE-D3(BJ)": 57.1, "CCSD(T)": 68.2, "ωB97M-V in C-PCM": 64.3}, {"member": "Si(OSiH₃)₃–OH", "ωB97M-V": 59.2, "PBE0-D3(BJ)": 63.7, "LC-ωPBE-D3(BJ)": 62.8, "CCSD(T)": 73.2, "ωB97M-V in C-PCM": 67.4}]}, {"quantity": "the free energy of the whole reaction with the neutral reagent, between separate molecules with no explicit water at 25 °C, in kJ/mol", "methods_and_checks": ["Each cluster is a free molecule, whose name gives the bond that breaks after a dash, or as atoms 1 and 2 of its SMILES, and one step's rate isn't a film's etch rate. The functionals' values are def2-TZVPD single points by PySCF 2.15.1, in SMD water unless another continuum is named, on B3LYP-D4's structures, which a learned potential proposed, and with B3LYP-D4's vibrations. Any CCSD(T) is Psi4 1.11's DLPNO, with MP2's correction to the basis limit and ωB97M-V's solvation. The separate reactants are the cluster alone, and the etchant with its waters, each at 1 mol/L but for water, which is pure.", "Against eight measured equilibria, ωB97M-V's net reactions are 28 kJ/mol (109%) too favourable for the four in which HF replaces a borate's OH, and 6 (47%) off on average for the rest.", "Against the NBS tables (Wagman et al., J. Phys. Chem. Ref. Data 11, Suppl. 2, 1982), ωB97M-V in SMD hydrates a lone HF 14 kJ/mol (43%) too weakly, and a water 4 kJ/mol (16%) too strongly, which by itself makes the side with HF too high."], "members": [{"member": "Si(OH)₃–OH", "ωB97M-V": -34.2, "PBE0-D3(BJ)": -32.8, "r²SCAN-D4": -36.2, "LC-ωPBE-D3(BJ)": -33.0, "CCSD(T)": -35.1, "ωB97M-V in C-PCM": -31.8}, {"member": "Si(OSiH₃)(OH)₂–OH", "ωB97M-V": -33.0, "PBE0-D3(BJ)": -31.6, "r²SCAN-D4": -34.9, "LC-ωPBE-D3(BJ)": -31.8, "CCSD(T)": -34.0, "ωB97M-V in C-PCM": -30.7}, {"member": "Si(OSiH₃)₂(OH)–OH", "ωB97M-V": -30.9, "PBE0-D3(BJ)": -29.8, "r²SCAN-D4": -32.9, "LC-ωPBE-D3(BJ)": -29.9, "CCSD(T)": -32.2, "ωB97M-V in C-PCM": -28.4}, {"member": "Si(OSiH₃)₃–OH", "ωB97M-V": -32.2, "PBE0-D3(BJ)": -30.5, "r²SCAN-D4": -34.5, "LC-ωPBE-D3(BJ)": -30.3, "CCSD(T)": -33.7, "ωB97M-V in C-PCM": -30.3}], "agreement": {"margin": 4.0, "all methods": {"on_each_member's_sign": {"agree": 4, "disagree": 0}, "on_each_pair's_order": {"agree": 0, "disagree": 0, "too_close_to_tell": 6}}, "PBE0-D3(BJ) against ωB97M-V": {"on_each_member's_sign": {"agree": 4, "disagree": 0}, "on_each_pair's_order": {"agree": 0, "disagree": 0, "too_close_to_tell": 6}, "mean_difference": 1.4, "mean_absolute_difference_as_percent_of_the_mean_size": 4.3, "mean_absolute_difference_in_changes_between_members_as_percent_of_their_mean_size": null}, "r²SCAN-D4 against ωB97M-V": {"on_each_member's_sign": {"agree": 4, "disagree": 0}, "on_each_pair's_order": {"agree": 0, "disagree": 0, "too_close_to_tell": 6}, "mean_difference": -2.05, "mean_absolute_difference_as_percent_of_the_mean_size": 6.3, "mean_absolute_difference_in_changes_between_members_as_percent_of_their_mean_size": null}, "LC-ωPBE-D3(BJ) against ωB97M-V": {"on_each_member's_sign": {"agree": 4, "disagree": 0}, "on_each_pair's_order": {"agree": 0, "disagree": 0, "too_close_to_tell": 6}, "mean_difference": 1.33, "mean_absolute_difference_as_percent_of_the_mean_size": 4.1, "mean_absolute_difference_in_changes_between_members_as_percent_of_their_mean_size": null}, "CCSD(T) against ωB97M-V": {"on_each_member's_sign": {"agree": 4, "disagree": 0}, "on_each_pair's_order": {"agree": 0, "disagree": 0, "too_close_to_tell": 6}, "mean_difference": -1.18, "mean_absolute_difference_as_percent_of_the_mean_size": 3.6, "mean_absolute_difference_in_changes_between_members_as_percent_of_their_mean_size": null}, "ωB97M-V in C-PCM against ωB97M-V": {"on_each_member's_sign": {"agree": 4, "disagree": 0}, "on_each_pair's_order": {"agree": 0, "disagree": 0, "too_close_to_tell": 6}, "mean_difference": 2.28, "mean_absolute_difference_as_percent_of_the_mean_size": 7.0, "mean_absolute_difference_in_changes_between_members_as_percent_of_their_mean_size": null}}}]}